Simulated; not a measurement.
{"formula": "BaLu2O4", "space_group": "Pnma", "property": "point defect", "of": {"defect": "interstitial H"}, "method": {"name": "HSE06 supercell at one k-point, with the atoms relaxed from where r²SCAN left them after a search in PBEsol, and corrected for its size, with r²SCAN's changes of energy in a larger supercell of 168 atoms", "program": "VASP 6.6.1, with our DFT code for the band gap and the permittivities, and pydefect 0.10.1 for the correction", "known_error": "Hydrogen's levels were 0.09 eV from measured ones on average in eight semiconductors, though in wide gaps it came out deep where a shallow state is also seen; those tests had no larger supercell and no relaxation in the hybrid."}, "notes": ["Charges from +1 to −1 were calculated, in a supercell of 84 atoms whose images lie 10.1 Å apart. There, at one mean-value k-point, away from Γ, VASP relaxed 37 defect structures with PBEsol, and then, with r²SCAN, the best at each charge that the defect held. A relaxation stops, often at its first step in the second functional, once it is predicted to gain under 4 meV more in the first or 8 meV in the second, and that gain is counted. One that runs out of steps may have up to 50 meV left. The size correction (after Kumagai and Oba) uses a static permittivity of 16.3 to 18.8 by axis.", "Only its likeliest places were calculated, so a lower one may have been missed. Only the nearest neighbours are listed, so longer bonds may be left out.", "The remaining notes are on the crystal's structure and ground state.", "The gap in r²SCAN is typically 20 to 30% too narrow, by our tests."], "caution": "Some of these results are doubtful; see the notes after them.", "values": {"host_band_gap_eV": 4.72, "stable_charges": [1, -1], "transition_levels": [{"charges": "+1/-1", "above_valence_band_eV": 3.68, "below_conduction_band_eV": 1.04}]}, "structure": {"cell": {"a": 10.299, "b": 3.379, "c": 11.93}, "sites": [["Ba", "4c", 0.2463, 0.25, 0.1499], ["Lu", "4c", 0.0724, 0.25, 0.3897], ["Lu", "4c", 0.0782, 0.25, 0.8921], ["O", "4c", 0.07, 0.25, 0.5738], ["O", "4c", 0.2908, 0.25, 0.8461], ["O", "4c", 0.3866, 0.25, 0.5179], ["O", "4c", 0.4804, 0.25, 0.2825]], "relaxed_in": "r²SCAN", "starting_structure": "a calculated one from the Materials Project"}, "ground_state": {"method": "r²SCAN", "program": "our DFT code", "energy_above_hull_meV_per_atom": 0, "magnetic_order": "none"}, "notes_on_the_results": {"notes": ["VASP then relaxed the perfect cell and three of the defect's structures in HSE06, on the same lattice. The perfect cell's atoms moved by up to 0.01 Å, which gained 0.02 eV, and the defect's structures were given the same moves beforehand. The valence-band top is the perfect cell's highest level, moved by r²SCAN's step from its k-point to the true top. The gap of 4.72 eV is HSE06's by our DFT code on r²SCAN's structure, plus the 0.03 eV by which relaxing widened it at the cell's k-point.", "With r²SCAN, VASP also relaxed the states that are stable or nearly so in a larger supercell, of 168 atoms whose images lie 14.5 Å apart, and corrected them likewise. That changed their energies by −0.01 eV at +1, 0.00 eV at 0 and −0.02 eV at −1. HSE06 wasn't run in that cell, and its energies at those charges are given the same changes.", "As the Fermi level rises through the gap, the defect's charge goes from +1 to −1. (+1/−1) lies 3.68 eV above the valence-band top and 1.04 eV below the conduction-band bottom. It takes more than one electron at once (negative U), and there the charge 0 lies 1.02 eV higher by a hydrogen-like estimate.", "Counting from the valence-band top, the study from r²SCAN's energies, in HSE06's gap of 4.69 eV on r²SCAN's structure, has (+1/−1) at 3.61 eV.", "At a charge of +1, it has 1 O at 0.97 Å. At a charge of −1, it has 3 O at 2.14 to 2.49 Å, 3 Lu at 2.18 to 2.47 Å and 1 Ba at 2.25 Å.", "The defect's own relaxation in HSE06 gained 0.01 eV at +1, 0.00 eV at 0 and 0.01 eV at −1.", "From H₂ gas at 1000 K and 1 bar, whatever else that would form, H⁺ costs −1.63 eV with the Fermi level at the valence-band top.", "HSE06 often makes so wide a gap too narrow, by a few tenths of an eV or, in the widest, by over 2 eV, so levels may lie further from one edge or both than is given, and one just inside the true gap may be missed.", "The remaining notes are on the crystal's structure and ground state.", "Learned potentials relaxed some other structures of this formula and put them higher, and DFT didn't calculate them, so one may still be lower."]}, "run_times": {"this_property": ["Our DFT code, r²SCAN single point (28 atoms, 24 k-points): 40 s on 4 vCPUs (Intel Xeon Platinum 8259CL).", "Our DFT code, HSE06 single point with band energies (28 atoms, 12 k-points, bands at 3 k-points): 2.3 min on 16 vCPUs (AMD EPYC).", "Our DFT code, r²SCAN single point with band energies (28 atoms, 48 k-points, bands at 4 k-points): 24 s on 4 vCPUs (AMD EPYC 9R45).", "Our DFT code, r²SCAN DFPT Γ-point phonons, permittivity and Born charges with their ground state (28 atoms, 24 k-points, further k-points of its own for the field's response): 7 s on one H100 GPU.", "pydefect, finite-size charge corrections, 40 runs: 2 to 3 s each on 4 vCPUs, summing to 85 s.", "Its runs, timed or not, include those on the perfect crystal, and the semilocal search for the defect's structures."]}}